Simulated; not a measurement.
{"formula": "CsRb(IO3)2", "space_group": "Pm", "property": "orbital make-up of the electronic states", "method": {"name": "r²SCAN, with Löwdin's projections of the states", "program": "our DFT code", "known_error": "In our tests on 61 crystals, our DFT code and VASP agreed within 0.05 eV on a centre and 1 point on a share nine times in ten, but another choice of orbitals often changes a share by 10 to 60% of itself, and typically moves a centre by 0.1 eV, or by 0.3 for an early metal's d and 0.7 for a metal's p."}, "notes": ["Our DFT code projects the states on free atoms' orbitals, made orthogonal by Löwdin's method, and our own script averages over energy, so counts and shares are approximate.", "A shell's centre is the mean energy of the middle 80% of its filled states, over all its element's atoms, and its marks are the means around their 10% and 90% points. Its count includes its share of the bonds, so a formally empty shell has one too.", "What a shell has below the lowest energy that is counted, as in the 2s bands of N, O and F, is left out, so its count can be short.", "Energies are from the valence-band top, and states are counted down to −12 eV, or −17 for Cs 5p and Rb 4p. A shell may have gaps between its marks, so its centre is a mean and needn't be a level. Weight in a distant band can pull a mark far out, and the centre too.", "The shares of the highest filled and the lowest empty state are means over any states that are degenerate with them. Those within 0.3 eV can differ, since a flatter band nearby can outweigh that state.", "The rest of the states lies in shells that aren't named, such as most elements' outer s, or in no orbital, as between the atoms. Most metals' empty p shells aren't projected on, so their neighbours' counts and shares take in part of that weight.", "The empty d shell of Cs isn't projected on, so the other atoms' shares take in part of that weight.", "These states are calculated without spin–orbit coupling, which would split Cs 5p, I 5p and Rb 4p.", "The remaining notes are on the crystal's structure and ground state.", "The gap in r²SCAN is typically 20 to 30% too narrow, by our tests."], "values": {"filled_shells": {"Cs 5p": {"electrons_per_atom": 6.0, "centre_eV": -6.25, "lower_mark_eV": -6.5, "upper_mark_eV": -5.0}, "Rb 4p": {"electrons_per_atom": 6.0, "centre_eV": -9.01, "lower_mark_eV": -9.1, "upper_mark_eV": -9.0}, "I 5p": {"electrons_per_atom": 2.3, "centre_eV": -4.97, "lower_mark_eV": -7.5, "upper_mark_eV": -2.5}, "O 2p": {"electrons_per_atom": 5.0, "centre_eV": -2.15, "lower_mark_eV": -5.5, "upper_mark_eV": -0.8}}, "shares_within_0.3_eV_of_the_valence_band_top_percent": {"O 2p": 71, "I 5p": 14, "the rest": 15}, "shares_within_0.3_eV_of_the_conduction_band_bottom_percent": {"I 5p": 57, "O 2p": 28, "the rest": 15}, "shares_of_the_highest_filled_state_percent": {"O 2p": 66, "I 5p": 18, "the rest": 16}, "shares_of_the_lowest_empty_state_percent": {"I 5p": 58, "O 2p": 28, "the rest": 15}}, "structure": {"cell": {"a": 4.601, "b": 6.536, "c": 6.546, "beta": 90.66}, "sites": [["Cs", "1a", 0, 0, 0], ["Rb", "1b", 0.01, 0.5, 0.4919], ["I", "1a", 0.4836, 0, 0.4845], ["I", "1b", 0.5243, 0.5, 0.9802], ["O", "1a", 0.0921, 0, 0.5153], ["O", "1b", 0.9154, 0.5, 0.0204], ["O", "2c", 0.4899, 0.2889, 0.8019], ["O", "2c", 0.518, 0.2143, 0.3098]], "relaxed_in": "r²SCAN", "starting_structure": "a calculated one from the Open Quantum Materials Database"}, "ground_state": {"method": "r²SCAN", "program": "our DFT code", "energy_above_hull_meV_per_atom": 3, "magnetic_order": "none"}, "notes_on_the_results": {"notes": ["The highest energy at which Cs 5p holds most of the states is −6.13 eV, and the next band begins 0.15 eV above that. The highest energy at which Rb 4p holds most of the states is −8.93 eV, and the next band begins 2.25 eV above that."]}, "run_times": {"this_property": ["Our DFT code, r²SCAN single point with density of states (10 atoms, 96 k-points, 972-point k-mesh for the density of states): 62 s on 16 vCPUs (Intel Xeon)."]}}